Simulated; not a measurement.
{"formula": "La5RuSn2", "space_group": "Pbam", "property": "orbital make-up of the electronic states", "method": {"name": "r²SCAN, with Löwdin's projections of the states", "program": "our DFT code", "known_error": "In our tests on 61 crystals, our DFT code and VASP agreed within 0.05 eV on a centre and 1 point on a share nine times in ten, but another choice of orbitals often changes a share by 10 to 60% of itself, and typically moves a centre by 0.1 eV, or by 0.3 for an early metal's d and 0.7 for a metal's p."}, "notes": ["Our DFT code projects the states on free atoms' orbitals, made orthogonal by Löwdin's method, and our own script averages over energy, so counts and shares are approximate.", "A shell's centre is the mean energy of the middle 80% of its filled states, over all its element's atoms, and its marks are the means around their 10% and 90% points. Its count includes its share of the bonds, so a formally empty shell has one too.", "Energies are from the Fermi level, and states are counted down to −12 eV, or −17 for La 5d, Sn 5s and Sn 5p. A shell may have gaps between its marks, so its centre is a mean and needn't be a level. Weight in a distant band can pull a mark far out, and the centre too.", "Densities of states are of both spins, and are converged to about 5%, except beside narrow peaks and in dips. Those at the Fermi level are averaged over about 0.1 eV, so beside a steep edge they take in its tail.", "The rest of the states lies in shells that aren't named, such as most elements' outer s, or in no orbital, as between the atoms. Most metals' empty p shells aren't projected on, so their neighbours' counts and shares take in part of that weight.", "The d shell of La is wide enough to take in part of the neighbours' states, so its weight in the filled states and at the Fermi level can be too high.", "The f shell of La is empty in the free atom, so its count is mixed in from other states, and its weight in the filled states and at the Fermi level depends much on the projection.", "These states are calculated without spin–orbit coupling, which would split Sn 5p."], "structure": {"cell": {"a": 8.375, "b": 12.643, "c": 4.826}, "sites": [["La", "2a", 0, 0, 0], ["La", "4g", 0.1253, 0.3042, 0], ["La", "4h", 0.1921, 0.5664, 0.5], ["Ru", "2c", 0, 0.5, 0], ["Sn", "4h", 0.0845, 0.8294, 0.5]], "relaxed_in": "r²SCAN", "starting_structure": "a calculated one from the Alexandria database"}, "values": {"filled_shells": {"La 5d": {"electrons_per_atom": 2.1, "centre_eV": -1.62, "lower_mark_eV": -4.0, "upper_mark_eV": -0.2}, "La 4f": {"electrons_per_atom": 0.2, "centre_eV": -1.41, "lower_mark_eV": -2.7, "upper_mark_eV": -0.3}, "Ru 4d": {"electrons_per_atom": 7.4, "centre_eV": -2.11, "lower_mark_eV": -2.6, "upper_mark_eV": -1.4}, "Sn 5s": {"electrons_per_atom": 1.4, "centre_eV": -6.93, "lower_mark_eV": -7.3, "upper_mark_eV": -6.2}, "Sn 5p": {"electrons_per_atom": 3.0, "centre_eV": -1.54, "lower_mark_eV": -2.6, "upper_mark_eV": -0.7}}, "states_at_the_fermi_level_per_eV_per_atom": 0.86, "mean_states_per_eV_per_atom_in_ranges_from_the_fermi_level": {"−1.5 to 0 eV": 0.83, "−0.3 to 0 eV": 0.75, "0 to 0.3 eV": 1.0, "0 to 1.5 eV": 1.07}, "shares_at_the_fermi_level_percent": {"La 5d": 72, "Sn 5p": 6, "La 4f": 6, "Ru 4d": 4, "the rest": 12}, "states_at_the_fermi_level_per_eV_per_atom_of_its_element": {"La 5d": 1.0, "La 4f": 0.078, "Ru 4d": 0.25, "Sn 5s": 0.006, "Sn 5p": 0.2}}, "ground_state": {"method": "r²SCAN", "program": "our DFT code", "energy_above_hull_meV_per_atom": 0, "magnetic_order": "none"}, "notes_on_the_results": {"notes": ["Within 1.5 eV of the Fermi level the density of states, per eV and atom and averaged over about 0.1 eV, is highest (1.38) at +0.95 eV. Within 1.5 eV of the Fermi level it is lowest (0.42) at −0.35 eV."]}, "run_times": {"this_property": ["Our DFT code, r²SCAN single point with density of states (16 atoms, 120 k-points, 672-point k-mesh for the density of states): 71 s on 16 vCPUs (AMD EPYC)."]}}